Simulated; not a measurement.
{"formula": "PdSbSe", "space_group": "P2_13", "property": "vacancy", "of": {"defect": "Se vacancy", "charge": 0}, "method": {"name": "r²SCAN supercell, relaxed in a fixed cell", "program": "dft", "known_error": "In 25 pure metals the vacancy's energy was 0.3 eV from the measured one on average and up to 1.1 eV off; no alloy or metallic compound was checked, and of magnetic compounds only two oxides, whose O vacancies were 0.3 and 0.9 eV too high."}, "notes": ["It is in a supercell of 48 atoms that repeats every 11.1 Å.", "In the compound the chemical potential of Se is at most its element's, and wherever it is lower, the vacancy costs less by as much.", "The values leave out spin–orbit coupling."], "structure": {"cell": {"a": 6.389}, "sites": [["Pd", "4a", 0.2515, 0.2515, 0.2515], ["Sb", "4a", 0.6283, 0.6283, 0.6283], ["Se", "4a", 0.8675, 0.8675, 0.8675]], "relaxed_in": "r²SCAN", "starting_structure": "a measured one from the Crystallography Open Database"}, "values": {"formation_energy_with_its_atom_put_in_its_element_eV": 1.66, "the_same_with_no_atom_moved_eV": 2.03, "element_as": "trigonal Se (space group P3_121)", "change_of_net_moment_muB": 0.0}, "ground_state": {"method": "r²SCAN", "program": "dft", "energy_above_hull_meV_per_atom": 0, "magnetic_order": "none"}, "notes_on_the_results": {"notes": ["Relaxing moves the nearest atoms: 1 Sb by 0.48 Å inwards; 3 Pd by 0.09 Å outwards.", "A learned potential (PET-OMat) gave DFT its first guess, and found no other low minimum by pushing the atoms around this vacancy. From the undistorted crystal, DFT reached the same energy."]}, "run_times": {"this_property": ["The learned potential PET-OMat, relaxations of a supercell with a vacancy (47 atoms, 1 defect position): 25 s on 16 vCPUs (AMD EPYC).", "r²SCAN relaxation in a fixed cell, 3 runs (3×3×3 k-mesh): from 30 s (48 atoms, 4 steps) to 56 s (47 atoms, 6 steps) on 16 vCPUs (AMD EPYC), summing to 2.2 min.", "r²SCAN single point, 7 runs: from 17 s (12 atoms, 864 k-points) to 2.0 min (47 atoms, 6×6×6 k-mesh) on 16 vCPUs (AMD EPYC), summing to 6.5 min.", "r²SCAN single point (12 atoms, 108 k-points): 11 s on 4 vCPUs (AMD EPYC).", "Together these used 2.4 vCPU-hours.", "Its runs, timed or not, include those on the perfect crystal, but not any shared ones behind its element's energy."]}}